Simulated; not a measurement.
{"formula": "Rb2UPuO6", "space_group": "Fm-3m", "property": "refractive index and optical absorption", "method": {"name": "r²SCAN by independent particles, moved to HSE06's gap, without excitons, local fields, phonons or spin–orbit coupling", "program": "dft", "known_error": "We have no test on magnets, and in our tests on 54 other crystals with direct gaps over 1.2 eV, it missed the refractive index measured below the gap by 3% on average."}, "notes": ["Spin–orbit coupling, which is left out, splits a partly filled f shell, and may change the gap and this spectrum markedly.", "The onsets share the error of HSE06's gap. We have no test on such magnets, and in our tests on four magnetic dioxides of actinides HSE06 missed the measured gap by 0.3 eV on average.", "The remaining notes are on the crystal's structure and ground state.", "A partly filled 5f shell has several states in r²SCAN, and a calculation can end in one that is up to 0.1 eV per atom above the lowest, with another gap and another ranking of the magnetic orders.", "r²SCAN puts the filled 5f levels of plutonium too high and the empty ones too low, so the real gap may be much wider than r²SCAN's, as it was by 1.5 to 2 eV in our tests of three dioxides.", "With spin–orbit coupling a gap in r²SCAN is usually too narrow, so it needn't be nearer the real one than the gap without.", "r²SCAN can choose the wrong magnetic order, or give one to a crystal that really has none."], "caution": "Some of these results are doubtful; see the notes after them.", "values": {"refractive_index_at_long_wavelengths": 2.07, "electronic_permittivity": 4.3, "refractive_index_at_589_nm": 2.14, "abbe_number": 19, "onset_of_direct_absorption_at_1_per_μm_eV": 3.36, "onset_above_band_gap_eV": 0.5, "onset_of_direct_absorption_at_10_per_μm_eV": 3.82, "direct_absorption_at_589_nm_per_μm": 0, "efficiency_of_an_ideal_solar_cell_0.5_μm_thick_by_direct_absorption_percent": 1.7}, "structure": {"cell": {"a": 8.669}, "sites": [["Rb", "8c", 0.25, 0.25, 0.25], ["U", "4a", 0, 0, 0], ["Pu", "4b", 0.5, 0.5, 0.5], ["O", "24e", 0.2416, 0, 0]], "relaxed_in": "r²SCAN", "starting_structure": "a calculated one from the Alexandria database"}, "ground_state": {"method": "r²SCAN", "program": "dft", "energy_above_hull_meV_per_atom": 50, "magnetic_order": "ferromagnetic"}, "notes_on_the_results": {"notes": ["Every transition is moved up by 2.09 eV, which makes the least direct gap 3.22 eV, as in HSE06. The band gap in HSE06 is 2.85 eV, and without phonons nothing is absorbed between the two.", "The transition across r²SCAN's least direct gap, at X, is forbidden or nearly so: its Kane energy 2|p|²/m is under 0.01 eV. No transition at that point up to 3.0 eV higher has a mean Kane energy of 1 eV.", "The polarisations' onsets lie close together: their spread, from where one reaches 1 per μm to where all do, is 0.02 eV.", "Up to 10 eV, the mean ε₂, smoothed by 0.1 eV, has peaks of 2.1 at 4.3 eV, 4.9 at 5.5 eV and 5.0 at 7.6 eV.", "Sunlight (AM1.5G) offers 2.7 mA/cm² above the band gap of 2.85 eV, of which a film 500 nm thick on a mirror, with no reflection at its front, absorbs 0.7 by direct transitions. With only the radiative loss of a perfect absorber with that gap, a film's efficiency would be 1.7%. With so indirect a gap a real film also absorbs with a phonon's help, as silicon does, and could be far more efficient. That is as uncertain as the absorption near the edge.", "The shift exceeds the gap that it corrects, so the strength of the absorption near the edge is uncertain. Where that absorption is strong, the index is uncertain too, even at long wavelengths. In a magnet one shift for all transitions is crude, and those within an ion's own shell, which colour many such crystals, are missing. Its magnetic order, with its orbitals, has less symmetry than the given structure, and so adds to any difference between polarisations. Domains, or warmth, would average that part out. With uranium and Pu, spin–orbit coupling could lower the edge by anything from almost nothing to about 1.2 eV, and no value from this spectrum is corrected for that. If p, d or f levels of uranium and Pu form a band edge, spin–orbit coupling mixes them, which can brighten a weak or forbidden transition, though not one that parity forbids. r²SCAN misplaces the f levels of uranium and Pu, so the transitions from or to them are unreliable.", "The order of its spins splits polarisations that the given structure makes alike, so the spread of the onsets is unsure, and the birefringence may owe something to that order.", "The remaining notes are on the crystal's structure and ground state.", "The ground state's moments on plutonium are the spins alone, without the orbital moments that spin–orbit coupling brings. The real moments on plutonium, and their order, may be quite different, or they may vanish.", "A distortion to a lower symmetry strains the crystal by up to 0.5% and shifts atoms by up to 0.01 Å, which is averaged out in the structure that is given."]}, "run_times": {"this_property": ["HSE06 single point with band energies, 2 runs (10 atoms, 48 k-points, bands at 3 k-points, spin-polarised): 2.2 to 3.1 min each on 16 vCPUs (Intel Xeon).", "PBEsol+U single point, 2 runs (10 atoms, 16 k-points, spin-polarised): 10 s each on 4 vCPUs (Intel Xeon).", "PBEsol+U search for the lowest filling of the orbitals (10 atoms, 16 k-points, spin-polarised, light settings): 72 s on 4 vCPUs (Intel Xeon).", "r²SCAN single point with independent-particle optics, 2 runs (10 atoms, 6×6×6 k-mesh, spin-polarised): 54 s (1 k-point for the optics, 38 empty bands) and 2.4 min (58 empty bands, k·p interpolation between the k-points) on 16 vCPUs.", "Together these used 2.4 vCPU-hours."]}}